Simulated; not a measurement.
{"formula": "FeV2O4", "space_group": "Fd-3m", "property": "relaxed structure and ground state", "method": {"name": "r²SCAN+D3", "program": "dft", "in_general": "The crystal is relaxed with density functional theory in a plane-wave PAW code, using r²SCAN+D3, with spin. That is r²SCAN, a meta-GGA functional, with the D3(BJ) correction for dispersion forces. DFT starts from a learned potential's guess (PET-MAD or PET-OMat) where that lies near the starting structure, and from the starting structure too where the guess goes far. A few collinear magnetic orders are tried wherever a moment survives, and the relaxation keeps the starting symmetry unless such an order lowers it. All this is at 0 K, for perfectly ordered crystals, without zero-point energy, spin–orbit coupling or a Hubbard U. D3 adds an attraction between pairs of atoms, whose strength goes by their elements and their numbers of neighbours. It is used with Becke–Johnson damping and without its three-body term. D4 has one, but its pair terms differ too, since they depend on charges and have other fitted numbers. In the binding between layers, chains or molecules, that difference outweighed the triples in about half of 38 crystals that we compared. For some elements the pairs' strength can change abruptly with the number of neighbours, which put steps of up to 75 meV per atom in the energies of their measured crystals as we scaled the cells. Such steps turned up with Cr, Mn, Fe, Co, Ni, Ge, Mo, Tc, Ru, Pd, In, Sn, W, Re, Tl and Pb, though seldom with some of them."}, "notes": ["The dispersion term of r²SCAN+D3 can change abruptly with an atom's number of neighbours. As we scaled measured crystals' cells, this put steps of up to 43 meV per atom in the energies of some with Fe. We didn't check this crystal or its elements' references for such a step. One could make its cell and energy wrong."], "caution": "Some of these results are doubtful; see the notes after them.", "structure": {"origin_choice": 2, "cell": {"a": 8.349}, "sites": [["Fe", "8a", 0.125, 0.125, 0.125], ["V", "16d", 0.5, 0.5, 0.5], ["O", "32e", 0.2565, 0.2565, 0.2565]], "relaxed_in": "r²SCAN+D3", "starting_structure": "a measured one from the Crystallography Open Database", "before_relaxation": {"space_group": "Fd-3m", "origin_choice": 2, "cell": {"a": 8.453}, "sites": [["Fe", "8a", 0.125, 0.125, 0.125], ["V", "16d", 0.5, 0.5, 0.5], ["O", "32e", 0.261, 0.261, 0.261]]}}, "values": {"volume_Å3_per_atom": 10.39, "density_g_per_cm3": 5.06, "formation_energy_eV_per_atom": -2.322, "band_gap_eV": 0.36, "least_direct_gap_eV": 0.46, "magnetic_order": "antiferromagnetic", "net_spin_moment_μB_per_formula_unit": 0.0, "largest_atomic_spin_moment_μB": 3.5}, "measured": ["Measured at an unlisted temperature: a = 8.453 Å (Reuter et al., Zeitschrift für anorganische und allgemeine Chemie, 1969; COD 9012329). The relaxed volume is 3.6% smaller. In the measured cell, the relaxed fractional coordinates put every atom within 0.07 Å of its measured place."], "notes_on_the_results": {"notes": ["Relaxed FeV₂O₄: space group Fd-3m, 14 atoms in the primitive cell, 10.39 Å³ per atom, 5.06 g/cm³", "Neighbours: Fe has 4 O at 1.90 Å [FeO₄ tetrahedron]. V has 6 O at 2.03 Å [VO₆ octahedron, angles 87 to 93°]. O has 1 Fe at 1.90 Å and 3 V at 2.03 Å. The shortest V–V distance is 2.95 Å, Fe–V 3.46 Å and Fe–Fe 3.62 Å.", "Formation energy: −2.322 eV per atom, from ferromagnetic bcc Fe (space group Im-3m), bcc V (space group Im-3m) and O₂ molecules.", "D3's coefficients for Fe aren't steady in this crystal. As its lengths go from 85% to 102%, their change moves D3's energy by 26 meV per atom, by the program s-dftd3. In our tests of HSE06+D3, crystals in which it moved by over 8 meV per atom typically came out 2% larger in volume than in r²SCAN+rVV10, and others 3% smaller. So this cell and its energy may be false.", "Magnetism: undecided, since the states that were compared may fill their orbitals differently. The results here are for the one that ends lowest, which is antiferromagnetic, with no net moment. Spins are opposed in 2/3 of the V–V pairs at 2.95 Å and in half of the Fe–V pairs at 3.46 Å. The spins form (100) layers 1.0 Å apart, two up and two down. The moments within atomic spheres, whose radii are about 0.4 of each atom's shortest bond and so grow with it, are Fe ±3.50, V ±1.62, O ±0.11 μB.", "This is the lowest state found from 20 collinear starts. On the structure to which parallel spins first relaxed, rougher runs with fewer k-points give the states these energies in meV per Fe or V atom, by the share of pairs that are opposed: Fe opposed to V (none of V–V at 2.97 Å, all of Fe–V at 3.48 Å and none of Fe–Fe at 3.63 Å), −198; this order (2/3 of V–V at 2.97 Å, half of Fe–V at 3.48 Å and all of Fe–Fe at 3.63 Å), −168; half of V–V at 2.97 Å, 3/4 of Fe–V at 3.48 Å and none of Fe–Fe at 3.63 Å, −167; parallel, 0. With each relaxed and with the full k-points, this state lies 170 meV per Fe or V atom below parallel spins. The order that is lowest in the list ends 4.6 meV per Fe or V atom above this one. The list leaves out further states, from −155 up.", "The starting symmetry leaves electrons in a partly filled degenerate level, which this order's lower symmetry splits. Parallel spins weren't found with it split alike, so the difference between the two isn't a coupling of spins alone, and isn't counted as one.", "This order strains the crystal by up to 1.0% and shifts atoms by up to 0.08 Å, which is averaged out in the structure above. Before that averaging, V has 6 O at 1.99 to 2.08 Å.", "Band gap (r²SCAN+D3): 0.36 eV, indirect, from X to a point near k = (0.48, 0.48, 0.04). The least direct gap is 0.46 eV, at Γ. Here k is in the reciprocal axes of the conventional cell."], "on_the_method": {"caveats": ["D3's coefficients for Fe aren't steady in this crystal. As its lengths go from 85% to 102%, their change moves D3's energy by 26 meV per atom, by the program s-dftd3. In our tests of HSE06+D3, crystals in which it moved by over 8 meV per atom typically came out 2% larger in volume than in r²SCAN+rVV10, and others 3% smaller. So this cell and its energy may be false.", "D3's coefficients change steeply with this crystal's size, which may have given it a false cell, energy, modulus or magnetic order."]}}, "run_times": {"this_calculation": ["r²SCAN+D3 single point, 13 runs (spin-polarised): from 12 s (14 atoms, 4×4×4 k-mesh) to 81 s (28 atoms, 64 k-points, light settings) on 4 vCPUs, summing to 7.9 min.", "r²SCAN+D3 relaxation, 2 runs (14 atoms, spin-polarised, 6 steps): 30 s (6×6×6 k-mesh) and 1.8 min (7×7×7 k-mesh) on 16 vCPUs (Intel Xeon).", "r²SCAN+D3 single point, 13 runs (14 atoms): from 9 s (5×5×5 k-mesh, light settings) to 67 s (5×5×5 k-mesh, spin-polarised, light settings) on 4 vCPUs, summing to 6.0 min.", "r²SCAN+D3 single point, 5 runs (spin-polarised): from 10 s (28 atoms, 64 k-points, light settings) to 20 s (14 atoms, 7×7×7 k-mesh) on 16 vCPUs (AMD EPYC), summing to 64 s.", "r²SCAN+D3 relaxation, 4 runs (14 atoms, spin-polarised): from 10 s (7×7×7 k-mesh, 5 steps) to 32 s (7×7×7 k-mesh, 9 steps) on 16 vCPUs, summing to 79 s.", "r²SCAN+D3 single point with band energies, 3 runs (14 atoms, 7×7×7 k-mesh, spin-polarised): from 15 s (bands at 62 k-points) to 23 s (bands at 22 k-points) on 16 vCPUs (AMD EPYC), summing to 57 s.", "s-dftd3, D3 dispersion energies at several volumes (14 atoms): 1 s on 4 vCPUs (Intel Xeon).", "Together these used 2.4 vCPU-hours."]}}